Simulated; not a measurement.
{"formula": "Zn3B7O13Cl", "space_group": "F-43c", "property": "elastic stiffness", "method": {"name": "r²SCAN, from the stresses under small strains with the atoms relaxed, at 0 K", "program": "dft", "known_error": "In our tests of r²SCAN on semiconductors and insulators without moments, the bulk modulus was typically 6% from the measured one (167 crystals), and the shear modulus 4%, mostly too high (57)."}, "notes": ["The remaining notes are on the crystal's structure and ground state.", "The gap in r²SCAN is typically 20 to 30% too narrow, by our tests."], "caution": "Some of these results are doubtful; see the notes after them.", "values": {"bulk_modulus_GPa": null, "shear_modulus_GPa": null, "young_modulus_GPa": null, "poisson_ratio": null, "elastically_stable": null, "elastic_constants_GPa": null, "density_g_per_cm3": 3.93}, "structure": {"cell": {"a": 12.034}, "sites": [["Zn", "24c", 0, 0.25, 0.25], ["B", "24d", 0.25, 0, 0], ["B", "32e", 0.0806, 0.0806, 0.0806], ["O", "8a", 0, 0, 0], ["O", "96h", 0.0193, 0.0979, 0.1805], ["Cl", "8b", 0.25, 0.25, 0.25]], "relaxed_in": "r²SCAN", "starting_structure": "a calculated one from the Materials Cloud three-dimensional crystals database, as copied in the data set Massive Atomic Diversity"}, "ground_state": {"method": "r²SCAN", "program": "dft", "energy_above_hull_meV_per_atom": 16, "magnetic_order": "none"}, "notes_on_the_results": {"notes": ["A strain of about 1% moves atoms by up to 0.39 Å, and that cell ends about 4 meV per atom below the relaxed crystal. So the crystal is unstable, or only a small barrier keeps it from a lower structure, and there are no reliable elastic constants. Atoms of the site Zn move furthest, one of them roughly along b, under the strain ε₂ = +1%, ε₅ = +1.5%.", "A linear fit to the stresses all the same gives, in GPa, C₁₁ = 334, C₁₂ = 87.8, C₄₄ = 26.0 (atoms relaxed under strains of about 1%). Hill's mean of those gives a bulk modulus of 170 GPa and a shear modulus of 51.4 GPa. These numbers may be far off, and don't count as results.", "That fit includes the lower structure's stress, so its numbers aren't this crystal's.", "The remaining notes are on the crystal's structure and ground state.", "The crystal lies 16 meV per atom above another structure of this formula, one from the Materials Project in space group R3c."]}, "run_times": {"this_property": ["r²SCAN relaxation in a fixed cell for the elastic constants, 2 runs (48 atoms, 4×4×4 k-mesh, 8 steps): 55 to 78 s each on 16 vCPUs (AMD EPYC)."]}}